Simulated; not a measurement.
{"formula": "TiPd3In", "space_group": "C2/c", "property": "electric field gradients and quadrupole couplings", "method": {"name": "r²SCAN", "program": "our DFT code", "known_error": "In our tests on 74 crystals, 83 quadrupole couplings of various elements lay typically 10% from the measured ones, and within 25% four times in five, though small ones can be far off."}, "notes": ["The gradients are for atoms at rest. Vzz is the tensor's principal value of largest size. A coupling is the size of eQVzz/h, for the isotope's tabulated quadrupole moment Q (Stone, IAEA, INDC(NDS)-0833, 2021). A site's number counts its element's sites in the structure's order.", "Spin–orbit coupling is left out, which can move the gradients at and beside In. In our tests it moved some heavy elements' by next to nothing, and Bi's in Bi₂Se₃ by over half."], "caution": "Some of these results are doubtful; see the notes after them.", "values": {"sites": {"Ti": {"Vzz_1e21_V_per_m2": 0.88, "asymmetry": 0.86, "isotope": "49Ti", "quadrupole_coupling_size_MHz": 5.25, "highest_NQR_line_MHz": 1.04}, "Pd1": {"Vzz_1e21_V_per_m2": 5.0, "asymmetry": 0.35, "isotope": "105Pd", "quadrupole_coupling_size_MHz": 79.8, "highest_NQR_line_MHz": 23.4}, "Pd2": {"Vzz_1e21_V_per_m2": -3.0, "asymmetry": 0.13, "isotope": "105Pd", "quadrupole_coupling_size_MHz": 47.8, "highest_NQR_line_MHz": 14.3}, "Pd3": {"Vzz_1e21_V_per_m2": 3.3, "asymmetry": 0.17, "isotope": "105Pd", "quadrupole_coupling_size_MHz": 52.7, "highest_NQR_line_MHz": 15.7}, "In": {"Vzz_1e21_V_per_m2": 2.24, "asymmetry": 0.73, "Vzz_axis": "along b (towards a neighbouring Pd)", "isotope": "115In", "quadrupole_coupling_size_MHz": 41.8, "highest_NQR_line_MHz": 6.65}}}, "structure": {"cell": {"a": 4.753, "b": 14.484, "c": 4.758, "beta": 103.5}, "sites": [["Ti", "4e", 0, 0.1397, 0.25], ["Pd", "4e", 0, 0.5548, 0.25], ["Pd", "4e", 0, 0.7503, 0.25], ["Pd", "4e", 0, 0.9488, 0.25], ["In", "4e", 0, 0.3532, 0.25]], "relaxed_in": "r²SCAN", "starting_structure": "a calculated one from the Alexandria database"}, "ground_state": {"method": "r²SCAN", "program": "our DFT code", "energy_above_hull_meV_per_atom": 13, "magnetic_order": "none"}, "notes_on_the_results": {"notes": ["By Löwdin's projections, In's p orbital along the axis of Vzz holds 0.82 electrons, and the two across it 0.85 each on average. These counts move charge from anions to cations, so they compare only between sites with like neighbours, and to about 0.03 electron. In our tests an imbalance of under 0.2 electron followed the gradient poorly.", "The gradient at Pd1, Pd2 and Pd3 is what is left of large parts that cancel. In our repeats of gradients over 0.3 × 10²¹ V/m² that passed our other checks, our DFT code's and VASP's sizes differed by over a quarter at 3 of 36 sites of Pd and 12 of 55 of Pt.", "At Ti, Pd1, Pd2 and Pd3, a coarser mesh of k-points may change the gradient by up to a quarter, or by 0.04 × 10²¹ V/m² where it is small.", "Where the asymmetry is near 1, Vzz's sign and axis say little."]}, "run_times": {"this_property": ["Our DFT code, r²SCAN single point with electric field gradients, 2 runs (10 atoms): 25 s (1,323 k-points) and 55 s (2,673 k-points) on 16 vCPUs (AMD EPYC).", "Our DFT code, r²SCAN single point (10 atoms, 675 k-points): 23 s on 16 vCPUs (AMD EPYC).", "Together these used 27 vCPU-minutes."]}}